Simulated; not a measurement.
{"formula": "Li4Hg3Bi", "space_group": "I4/mmm", "property": "orbital make-up of the electronic states", "method": {"name": "r²SCAN, with Löwdin's projections of the states", "program": "our DFT code", "known_error": "In our tests on 61 crystals, our DFT code and VASP agreed within 0.05 eV on a centre and 1 point on a share nine times in ten, but another choice of orbitals often changes a share by 10 to 60% of itself, and typically moves a centre by 0.1 eV, or by 0.3 for an early metal's d and 0.7 for a metal's p."}, "notes": ["Our DFT code projects the states on free atoms' orbitals, made orthogonal by Löwdin's method, and our own script averages over energy, so counts and shares are approximate.", "A shell's centre is the mean energy of the middle 80% of its filled states, over all its element's atoms, and its marks are the means around their 10% and 90% points. Its count includes its share of the bonds, so a formally empty shell has one too.", "Energies are from the Fermi level, and states are counted down to −17 eV. A shell may have gaps between its marks, so its centre is a mean and needn't be a level. Weight in a distant band can pull a mark far out, and the centre too.", "Densities of states are of both spins, and are converged to about 5%, except beside narrow peaks and in dips. Those at the Fermi level are averaged over about 0.1 eV, so beside a steep edge they take in its tail.", "These states are calculated without spin–orbit coupling, which would split Bi 6p and Hg 5d."], "caution": "Some of these results are doubtful; see the notes after them.", "structure": {"cell": {"a": 4.932, "c": 13.004}, "sites": [["Li", "8g", 0, 0.5, 0.1252], ["Hg", "2a", 0, 0, 0], ["Hg", "4e", 0, 0, 0.2477], ["Bi", "2b", 0, 0, 0.5]], "relaxed_in": "r²SCAN", "starting_structure": "a calculated one from the Alexandria database"}, "values": {"filled_shells": {"Hg 5d": {"electrons_per_atom": 10.0, "centre_eV": -7.54, "lower_mark_eV": -7.9, "upper_mark_eV": -7.2}, "Bi 6s": {"electrons_per_atom": 1.8, "centre_eV": -10.87, "lower_mark_eV": -11.3, "upper_mark_eV": -6.4}, "Bi 6p": {"electrons_per_atom": 4.5, "centre_eV": -2.23, "lower_mark_eV": -5.4, "upper_mark_eV": -0.6}}, "states_at_the_fermi_level_per_eV_per_atom": 0.28, "mean_states_per_eV_per_atom_in_ranges_from_the_fermi_level": {"−1.5 to 0 eV": 0.3, "−0.3 to 0 eV": 0.29, "0 to 0.3 eV": 0.23, "0 to 1.5 eV": 0.27}, "shares_at_the_fermi_level_percent": {"Bi 6p": 27, "Hg 5d": 1, "Bi 6s": 1, "the rest": 70}, "states_at_the_fermi_level_per_eV_per_atom_of_its_element": {"Hg 5d": 0.011, "Bi 6s": 0.017, "Bi 6p": 0.63}}, "ground_state": {"method": "r²SCAN", "program": "our DFT code", "energy_above_hull_meV_per_atom": 25, "magnetic_order": "none"}, "notes_on_the_results": {"notes": ["Within 1.5 eV of the Fermi level the density of states, per eV and atom and averaged over about 0.1 eV, is highest (0.38) at −1.15 eV. Within 1.5 eV of the Fermi level it is lowest (0.21) at +0.30 eV.", "The rest of the states lies in shells that aren't named, such as most elements' outer s, or in no orbital, as between the atoms. At the Fermi level it is so large that the named shells are a poor description. Most metals' empty p shells aren't projected on, so their neighbours' counts and shares take in part of that weight."]}, "run_times": {"this_property": ["Our DFT code, r²SCAN single point with density of states (8 atoms, 8×8×8 k-mesh, 14×14×14 k-mesh for the density of states): 18 s on 16 vCPUs (Intel Xeon)."]}}